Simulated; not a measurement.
{"formula": "U3Ni5Al19", "space_group": "Cmcm", "property": "orbital make-up of the electronic states", "method": {"name": "r²SCAN, with Löwdin's projections of the states", "program": "our DFT code", "known_error": "In our tests on 61 crystals, our DFT code and VASP agreed within 0.05 eV on a centre and 1 point on a share nine times in ten, but another choice of orbitals often changes a share by 10 to 60% of itself, and typically moves a centre by 0.1 eV, or by 0.3 for an early metal's d and 0.7 for a metal's p."}, "notes": ["Our DFT code projects the states on free atoms' orbitals, made orthogonal by Löwdin's method, and our own script averages over energy, so counts and shares are approximate.", "A shell's centre is the mean energy of the middle 80% of its filled states, over all its element's atoms, and its marks are the means around their 10% and 90% points. Its count includes its share of the bonds, so a formally empty shell has one too.", "Energies are from the Fermi level, and states are counted down to −12 eV, or −17 for U 6d and Al 3p. A shell may have gaps between its marks, so its centre is a mean and needn't be a level. Weight in a distant band can pull a mark far out, and the centre too.", "In reality the 5f states of U are much changed by spin–orbit coupling and by correlation, which are left out, so their figures are only a rough guide.", "Densities of states are of both spins, and are converged to about 5%, except beside narrow peaks and in dips. Those at the Fermi level are averaged over about 0.1 eV, so beside a steep edge they take in its tail.", "The rest of the states lies in shells that aren't named, such as most elements' outer s, or in no orbital, as between the atoms. Most metals' empty p shells aren't projected on, so their neighbours' counts and shares take in part of that weight.", "The d shell of U is wide enough to take in part of the neighbours' states, so its weight in the filled states and at the Fermi level can be too high.", "The remaining notes are on the crystal's structure and ground state.", "A partly filled 5f shell has several states in r²SCAN, and a calculation can end in one that is up to 0.1 eV per atom above the lowest, with another gap and another ranking of the magnetic orders. In our tests, r²SCAN's volumes for metals with moments on uranium ran from 4% too small to 7% too large.", "DFT can miss strong correlation in the 5f bands of uranium, so the real states at the Fermi level may be quite different.", "r²SCAN can give a metal moments that are too large, or that the real one lacks, and can choose the wrong order."], "caution": "The crystal's structure or ground state is in some doubt; see the notes after the results.", "structure": {"cell": {"a": 4.06, "b": 15.94, "c": 26.925}, "sites": [["U", "4c", 0, 0.1137, 0.25], ["U", "8f", 0, 0.3307, 0.1356], ["Ni", "4c", 0, 0.4531, 0.25], ["Ni", "8f", 0, 0.1598, 0.5418], ["Ni", "8f", 0, 0.4474, 0.5829], ["Al", "4c", 0, 0.3054, 0.25], ["Al", "8f", 0, 0.0366, 0.6002], ["Al", "8f", 0, 0.0788, 0.7013], ["Al", "8f", 0, 0.0953, 0.0375], ["Al", "8f", 0, 0.1284, 0.1348], ["Al", "8f", 0, 0.2652, 0.0287], ["Al", "8f", 0, 0.2786, 0.6927], ["Al", "8f", 0, 0.2929, 0.5882], ["Al", "8f", 0, 0.4317, 0.0301], ["Al", "8f", 0, 0.4671, 0.673]], "relaxed_in": "r²SCAN", "starting_structure": "a calculated one from the Materials Project"}, "values": {"filled_shells": {"U 6d": {"electrons_per_atom": 3.2, "centre_eV": -2.74, "lower_mark_eV": -6.3, "upper_mark_eV": -0.7}, "U 5f": {"electrons_per_atom": 2.9, "centre_eV": -0.49, "lower_mark_eV": -1.8, "upper_mark_eV": -0.2}, "Ni 3d": {"electrons_per_atom": 8.9, "centre_eV": -2.69, "lower_mark_eV": -3.9, "upper_mark_eV": -1.6}, "Al 3p": {"electrons_per_atom": 2.1, "centre_eV": -3.75, "lower_mark_eV": -7.9, "upper_mark_eV": -1.0}}, "states_at_the_fermi_level_per_eV_per_atom": 0.34, "mean_states_per_eV_per_atom_in_ranges_from_the_fermi_level": {"−1.5 to 0 eV": 0.58, "−0.3 to 0 eV": 0.49, "0 to 0.3 eV": 0.33, "0 to 1.5 eV": 0.53}, "shares_at_the_fermi_level_percent": {"U 5f": 37, "Al 3p": 31, "U 6d": 12, "Ni 3d": 10, "the rest": 10}, "states_at_the_fermi_level_per_eV_per_atom_of_its_element": {"U 6d": 0.38, "U 5f": 1.14, "Ni 3d": 0.18, "Al 3p": 0.15}}, "ground_state": {"method": "r²SCAN", "program": "our DFT code", "energy_above_hull_meV_per_atom": 0, "magnetic_order": "antiferromagnetic"}, "notes_on_the_results": {"notes": ["Within 1.5 eV of the Fermi level the density of states, per eV and atom and averaged over about 0.1 eV, is highest (1.03) at −0.40 eV. It stays above half of that from −0.58 to −0.18 eV. Within 1.5 eV of the Fermi level it is lowest (0.31) at +0.35 eV.", "The remaining notes are on the crystal's structure and ground state.", "The ground state's moments on uranium are the spins alone, without the orbital moments that spin–orbit coupling brings. The real moments on uranium, and their order, may be quite different, and in many such metals they vanish."]}, "run_times": {"this_property": ["Our DFT code, r²SCAN single point with density of states (108 atoms, 81 k-points, 240-point k-mesh for the density of states, spin-polarised): 19 min on 32 vCPUs (AMD EPYC)."]}}